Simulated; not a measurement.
{"formula": "PrRhGe", "space_group": "Pnma", "property": "optical response and colour of a metal", "method": {"name": "r²SCAN", "program": "our DFT code", "known_error": "In our tests on 21 metals, its reflectance near 633 nm missed the measured one by 4 percentage points in the median, but by 19 to 28 in copper, TiN and AuAl₂, and in an earlier test by 38 in VN."}, "notes": ["The spectrum is that of independent particles, without local fields or spin–orbit coupling. The free electrons' damping isn't calculated, but taken as 0.1 eV. The transitions between bands are smeared by 0.1 eV, and their lifetimes, which would smooth peaks and dips, are left out.", "A reflectance is a flat surface's at normal incidence, and the colour is that of its mirror reflection in daylight. They and ε are means over polarisations. The film is free-standing and has that mean ε, and the sunlight is AM1.5G. The sphere is far smaller than the wavelength, and a value for a range is a mean over photon energy. The dip is the lowest clear local minimum from 390 to 750 nm, and its place is only rough.", "The 4f electrons of Pr are held in the core, so every transition from or to them is missing.", "The lowest plasmon is taken as the first energy at which ε₁ rises through zero with an ε₂ under 2, or under 5 if that zero is sharp. The strongest peak of energy loss can lie far higher. Over 8 eV ε₁ often grazes zero, so the plasmon can be many eV wide, and another zero could have counted. Its energy hasn't been tested against measurement.", "The remaining notes are on the crystal's structure and ground state.", "Pr is calculated as trivalent, with its 4f electrons held in the core, so their moment and levels are left out. Its PAW file is pslibrary's, regenerated with an added f projector that was set by agreement with VASP."], "caution": "The crystal's structure or ground state is in some doubt; see the notes after the results.", "structure": {"cell": {"a": 7.274, "b": 4.522, "c": 7.416}, "sites": [["Pr", "4c", 0.0193, 0.25, 0.1941], ["Rh", "4c", 0.3177, 0.25, 0.9144], ["Ge", "4c", 0.1849, 0.25, 0.5896]], "relaxed_in": "r²SCAN", "starting_structure": "a calculated one from the Materials Project"}, "values": {"unscreened_plasma_energy_of_free_electrons_eV": 3.34, "least_unscreened_plasma_energy_over_polarisations_eV": 3.01, "polarisation_of_plasmon_and_onset": "along b", "lowest_plasmon_eV": 14.71, "interband_onset_eV": null, "reflectance_percent": {"450 nm": 45, "550 nm": 49, "633 nm": 43, "650 nm": 44}, "permittivity_at_633_nm": {"ε1": 3.5, "ε2": 14}, "dip_in_reflectance": {"wavelength_nm": 630, "reflectance_percent": 43}, "interband_ε2": {"0.5 eV": 54, "0.75 eV": 50, "1 eV": 39, "1.25 eV": 25, "1.5 eV": 16, "2 eV": 14, "3 eV": 10, "5 eV": 9.3}, "colour_CIELAB": {"L*": 74, "a*": -6, "b*": 3, "C*": 6}, "sunlight_absorbed_by_an_opaque_piece_percent": 45, "daylight_through_a_10_nm_film_percent": 28, "width_of_hyperbolic_range_eV": 0.0, "absorption_of_a_small_sphere_in_water_um2_per_um3": {"400 to 700 nm": 17, "700 to 1350 nm": 7.0}, "mean_interband_ε2_from_800_to_2500_nm": 37}, "ground_state": {"method": "r²SCAN", "program": "our DFT code", "energy_above_hull_meV_per_atom": 28, "magnetic_order_without_4f_moments": "none"}, "notes_on_the_results": {"notes": ["The free electrons' plasma energy is 3.34 eV (3.3 along a, 3.7 along b and 3.0 along c). The plasmon is given for light polarised along b, where the crystal conducts best. That polarisation's ε₁ first rises through zero at 1.78 eV, but with an ε₂ of 11 that is too damped to count as a plasmon. The lowest zero that is sharp, or has little loss, is the plasmon at 14.71 eV.", "Up to 8 eV, the mean ε₂ of the transitions between bands has a local peak of 17 at 2.3 eV. For light polarised along b, the ε₂ of the transitions between bands is already over 1 at 0.3 eV, the lowest energy that is looked at, so no onset is given. A clear window, in which it stays under 1 just above the plasmon, is looked for only where the plasmon lies under 5 eV.", "At 633 nm, depending on the polarisation, it reflects 43% along a, 40% along b and 47% along c, a contrast of 8 points by the unrounded values.", "The absorption of a small sphere of it in water has no strong, clear peak between 0.5 and 5 eV, but rises to 53 μm² per μm³ by 5 eV. The sphere's plasmon needs ε₁ near −3.5 and a small ε₂.", "From 2.40 eV to 3.35 eV, ε₁ is negative for one polarisation and positive for another, and that is the widest of several such stretches. But to count as hyperbolic it has to be larger in size than ε₂ in both, and no such range is 0.05 eV wide. Within that stretch it comes nearest at 2.76 eV, where ε is −0.95 + 9.9i along a, 2.5 + 9.2i along b and −2.8 + 14i along c.", "The remaining notes are on the crystal's structure and ground state.", "Started from a learned potential's guess instead, DFT relaxes the crystal into another form, with space group Pnma and 20.14 Å³ per atom, which is 12 meV per atom lower.", "Another structure of this formula, one from the Materials Project in space group Pnma too but with its atoms arranged differently, lies 12 meV per atom below the crystal."]}, "run_times": {"this_property": ["Our DFT code, r²SCAN single point with independent-particle optics (12 atoms, 240 k-points, 110 empty bands): 44 min on 4 vCPUs (AMD EPYC)."]}}